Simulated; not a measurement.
{"formula": "Ba3Fe2AlO9", "space_group": "P-3m1", "property": "magnetocrystalline anisotropy and orbital moments", "method": {"name": "r²SCAN with spin–orbit coupling, by second variation with a local stand-in for r²SCAN's exchange–correlation kernel in the spins' response", "program": "dft", "known_error": "On 20 ferromagnetic metals in our tests, given their measured structures and orders, it had the measured easy direction for 15 and the anisotropy constant within a factor of two for 10, but another order can reverse its sign."}, "notes": ["The finest k-mesh has 2,304 points, with 108 empty bands and a smearing of 0.1 eV.", "An element's sites are numbered as they come in the structure.", "The remaining notes are on the crystal's structure and ground state.", "r²SCAN+U can choose the wrong magnetic order, or give one to a crystal that really has none."], "caution": "The crystal's structure or ground state is in some doubt; see the notes after the results.", "structure": {"cell": {"a": 5.586, "c": 6.836}, "sites": [["Ba", "1a", 0, 0, 0], ["Ba", "2d", "1/3", "2/3", 0.3325], ["Fe", "2d", "1/3", "2/3", 0.8269], ["Al", "1b", 0, 0, 0.5], ["O", "3e", 0.5, 0, 0], ["O", "6i", 0.1653, 0.8347, 0.6648]], "relaxed_in": "r²SCAN+U (U = 2.5 eV on Fe)", "starting_structure": "a calculated one from the Alexandria database"}, "values": {"anisotropy_constant_MJ_per_m3": null}, "ground_state": {"method": "r²SCAN+U", "program": "dft", "energy_above_hull_meV_per_atom": 118, "magnetic_order": "ferromagnetic"}, "notes_on_the_results": {"notes": ["None of the figures below is given as a value, since it is an oxide or a halide that comes out as a metal, which is often false and then spoils the anisotropy.", "Spin–orbit coupling is added to the collinear state by second variation. In r²SCAN the spin moments within atomic spheres are Fe 3.13, O1 0.05, O2 0.09 μB. This calculation leaves out the U, so its moments and gap differ from the ground state's. The net spin moment gives μ₀M = 0.47 T.", "The spins come out lying in the plane at right angles to c. Along c they cost 0.0018 meV per magnetic atom more, so K = −0.0031 MJ/m³, to within about 0.0331 from the k-points and their smearing.", "Orbital moments within atomic spheres, in second variation, with the spins along c and then along a, and positive where parallel to the atom's spin: Fe 0.014 and 0.014 μB.", "The remaining notes are on the crystal's structure and ground state.", "The crystal comes out as a metal with its U, which suits insulators: a U favours moments, and an order of charges or orbitals that would open a gap can be missed."]}, "run_times": {"this_property": ["r²SCAN single point with force-theorem magnetic anisotropy, 2 runs (15 atoms, 288 k-points, spin-polarised): 87 s and 2.8 min (2,304-point k-mesh for the non-self-consistent bands) on 16 vCPUs (Intel Xeon).", "pymatgen, Ewald sums of magnetic dipoles: 2 s on 4 vCPUs (AMD EPYC).", "Together these used 67 vCPU-minutes."]}}